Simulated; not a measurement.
{"formula": "NiScO(BO3)", "space_group": "Pmc2_1", "property": "band gap", "method": {"name": "HSE06, without phonons or spin–orbit coupling", "program": "dft", "known_error": "In our tests on 44 magnetic insulators of 3d metals, HSE06 missed the measured gap, mostly an edge of absorption, by 0.7 eV on average, and was usually too wide."}, "notes": ["Excitations within a partly filled d shell can absorb light far below this gap.", "Coordinates of k are in the reciprocal axes of the conventional cell.", "The remaining notes are on the crystal's structure and ground state.", "r²SCAN+U can choose the wrong magnetic order, or give one to a crystal that really has none."], "values": {"band_gap_eV": 4.63, "gap_type": "direct", "valence_top_at": "Γ", "conduction_bottom_at": "Γ", "least_direct_gap_eV": 4.63, "sizes_of_the_largest_moments_within_atomic_spheres_μB": {"Ni": 1.71}}, "structure": {"cell": {"a": 3.207, "b": 9.504, "c": 9.317}, "sites": [["Ni", "2a", 0, 0.0565, 0], ["Ni", "2a", 0, 0.3133, 0.4821], ["Sc", "2b", 0.5, 0.1709, 0.7129], ["Sc", "2b", 0.5, 0.4445, 0.207], ["B", "2a", 0, 0.3707, 0.9357], ["B", "2b", 0.5, 0.1254, 0.274], ["O", "2a", 0, 0.131, 0.5922], ["O", "2a", 0, 0.243, 0.8692], ["O", "2a", 0, 0.3799, 0.0825], ["O", "2a", 0, 0.496, 0.8572], ["O", "2b", 0.5, 0.0035, 0.3574], ["O", "2b", 0.5, 0.1134, 0.1285], ["O", "2b", 0.5, 0.257, 0.3401], ["O", "2b", 0.5, 0.3684, 0.6153]], "relaxed_in": "r²SCAN+U (U = 2.4 eV on Ni)", "starting_structure": "a calculated one from the Materials Project"}, "ground_state": {"method": "r²SCAN+U", "program": "dft", "energy_above_hull_meV_per_atom": 22, "band_gap_eV": 3.44, "magnetic_order": "ferrimagnetic"}, "notes_on_the_results": {"notes": ["Both edges belong to the spin of the positive moments.", "The valence bands are as high at the zone-boundary point k = (0, 0.5, 0), to within 0.01 eV.", "The remaining notes are on the crystal's structure and ground state.", "Its opposed Ni moments are equal, as in an antiferromagnet, and it counts as ferrimagnetic only because no symmetry relates their sites."]}, "run_times": {"this_property": ["HSE06 single point with band energies (28 atoms, 24 k-points, bands at 5 k-points, spin-polarised): 84 s on 16 vCPUs (AMD EPYC)."]}}